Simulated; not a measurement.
{"formula": "Zr4CuAl2", "space_group": "I4mm", "property": "Bader charges", "method": {"name": "r²SCAN, with Bader's analysis of the density", "program": "our DFT code", "known_error": "In our tests on over 100 crystals, our DFT code's and VASP's mean charges of an element differed by 0.01 e in the median, and by about 0.3 e at most, in perchlorates, where our DFT code's match a calculation with all the electrons."}, "notes": ["Sites are numbered by element in the order of the structure's list, and are given only where an element's atoms differ by 0.05 e or more.", "A Bader charge is not an oxidation state: in a salt it's usually smaller, and in an alloy it also counts how the atoms share the space.", "Our own script averages the atoms' charges, and gives any maximum of the density on a bond between two like atoms of a non-metal or metalloid to those atoms.", "Electrons between the atoms, as in an electride, count as an atom's unless the density has a maximum there."], "structure": {"cell": {"a": 3.077, "c": 28.434}, "sites": [["Zr", "2a", 0, 0, 0], ["Zr", "2a", 0, 0, 0.1279], ["Zr", "2a", 0, 0, 0.2708], ["Zr", "2a", 0, 0, 0.4173], ["Cu", "2a", 0, 0, 0.5635], ["Al", "2a", 0, 0, 0.6986], ["Al", "2a", 0, 0, 0.8435]], "relaxed_in": "r²SCAN", "starting_structure": "a calculated one from the Alexandria database"}, "values": {"mean_charges_e": {"Zr": 0.7, "Cu": -1.17, "Al": -0.81}, "charges_of_unlike_sites_e": {"Zr1": 0.67, "Zr2": 0.95, "Zr3": 0.77, "Zr4": 0.4}, "mean_basin_volumes_Å3": {"Zr": 18.3, "Cu": 18.8, "Al": 21.3}}, "ground_state": {"method": "r²SCAN", "program": "our DFT code", "energy_above_hull_meV_per_atom": 83, "magnetic_order": "none"}, "run_times": {"this_property": ["Our DFT code, r²SCAN single point with Bader charges (7 atoms, 648 k-points): 27 s on 4 vCPUs (AMD EPYC)."]}}